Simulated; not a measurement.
{"formula": "MgCr2O4", "space_group": "Cmcm", "property": "relaxed structure and formation energy", "method": {"name": "r²SCAN+U (U = 1 eV on Cr)", "program": "dft", "known_error": "On oxides and halides with a U in our tests, it missed measured formation enthalpies by 0.03 eV per atom and volumes by 1% on average. Its competing phases and elements may have used one too. Put on one zero, their energies agreed within 0.13 meV per atom in nine of ten, but about one magnetic run in fifty ended in another state."}, "notes": ["A learned potential took the relaxation's first steps, and DFT finished it. No distortion of lower symmetry was looked for, except any that an order of spins or orbitals brings, so the crystal may be unstable against one.", "The hull is built from a list of measured and predicted phases of these elements, in the same method. Most of those were relaxed by a learned potential and then loosely by DFT, which in a few left the potential's cell as it was.", "The energies of the metals with a U, and of O₂, F₂ and Cl₂, each have a shift that is fitted to measured formation enthalpies.", "A label such as O1 counts that element's sites, in the structure's order.", "The formation energy is relative to hcp Mg, Cr's fitted energy and O₂'s fitted energy.", "A real form can lie above another if it is made at high pressure or temperature. DFT can also misrank two forms, as r²SCAN puts rutile above anatase, and hcp Co above bcc.", "Its gap is called direct or indirect in the zone of the magnetic cell, which is twice as large as the crystal's primitive cell and folds its bands.", "In our tests on oxides, the gap in r²SCAN with a U missed measured ones by 0.5 eV on average, and was about as often too wide as too narrow.", "r²SCAN+U can choose the wrong magnetic order, or give one to a crystal that really has none."], "caution": "Some of these results are doubtful; see the notes after them.", "structure": {"cell": {"a": 2.839, "b": 9.535, "c": 9.691}, "sites": [["Mg", "4c", 0, 0.1121, 0.25], ["Cr", "8f", 0, 0.367, 0.0719], ["O", "4a", 0, 0, 0], ["O", "4c", 0, 0.4617, 0.25], ["O", "8f", 0, 0.2718, 0.6142]], "relaxed_in": "r²SCAN+U (U = 1 eV on Cr)", "before_relaxation": {"source": "a calculated one from the Materials Project", "space_group": "Cmcm", "cell": {"a": 2.926, "b": 9.672, "c": 9.829}, "sites": [["Mg", "4c", 0, 0.1092, 0.25], ["Cr", "8f", 0, 0.3668, 0.0717], ["O", "4a", 0, 0, 0], ["O", "4c", 0, 0.4633, 0.25], ["O", "8f", 0, 0.2703, 0.6136]]}}, "values": {"formation_energy_eV_per_atom": -2.524, "energy_above_hull_meV_per_atom": 97, "band_gap_eV": 2.9, "gap_is_direct": false, "least_direct_gap_eV": 2.99, "density_g_per_cm3": 4.87, "volume_Å3_per_atom": 9.37, "magnetic_order": "antiferromagnetic", "kind_of_order_is_decided_in_this_method": true, "net_moment_μB_per_formula_unit": 0.0, "dimensions_of_bonding": 3, "is_polar": false, "nearest_neighbours_Å": {"Cr–O": 1.95, "Mg–O": 2.02}, "neighbours": {"Mg": "8 O (2 at 2.02, 4 at 2.23 and 2 at 2.65 Å)", "Cr": "6 O at 1.95 to 2.03 Å [CrO₆ octahedron, angles 83 to 97°]", "O1": "4 Cr at 2.03 Å and 2 Mg at 2.65 Å", "O2": "2 Cr at 1.95 Å and 2 Mg at 2.02 Å", "O3": "3 Cr (2 at 1.98 and 1 at 2.02 Å) and 2 Mg at 2.23 Å"}, "shortest_distances_of_other_pairs_Å": {"Mg–Mg": 2.84, "Cr–Cr": 2.84, "Mg–Cr": 2.98}, "lowest_mixture_of_other_formulas": [{"formula": "Cr2O3", "space_group": "R-3c", "share_of_atoms": 0.714, "formation_energy_eV_per_atom": -2.375, "structure_is_from": "the Materials Project"}, {"formula": "MgO", "space_group": "Fm-3m", "share_of_atoms": 0.286, "formation_energy_eV_per_atom": -3.047, "structure_is_from": "the Materials Project"}], "energy_above_that_mixture_meV_per_atom": 43}, "measured": ["The measured bulk modulus is 185.4 GPa, with its pressure derivative fixed at 4, by x-ray diffraction under pressure (Shieh et al., American Mineralogist, 2022).", "Measured on MgCr2O4 (Fd-3m): band gap 3.1 eV (nanostructure).", "Measured on MgCr2O4 (Fd-3m): band gap 3.47 eV (nanostructure, UV-vis absorbance).", "Measured on MgCr2O4 (spinel, Fd-3m): density 4.43 g/cm³ (calculated X-ray density).", "Measured on MgCr2O4 (magnesiochromite (spinel), Fd-3m): density 4.39 g/cm³.", "Measured on MgCr2O4 (spinel, Fd-3m): density 4.43 g/cm³ (given as specific gravity).", "Measured on MgCr2O4 (spinel, Fd-3m): formation enthalpy -1771.1 kJ/mol (298 K).", "Measured on MgCr2O4 (Fd-3m): formation enthalpy -1784.1 kJ/mol (298 K).", "Measured on MgCr2O4 (Fd-3m): formation enthalpy -426.3 kcal/mol (298 K).", "Measured on MgCr2O4 (Fd-3m): optical gap 1.95 eV (nanostructure, diffuse reflectance).", "Measured on MgCr2O4 (Fd-3m): volume 10.33 Å³/atom (diffraction).", "Measured on MgCr2O4 (Fd-3m): volume 10.32 Å³/atom (293 K, diffraction)."], "notes_on_the_results": {"notes": ["Through its 8 O, Mg shares faces with 2 Mg, edges with 10 Cr, and corners with 2 Mg and 4 Cr. Through its 6 O, Cr shares edges with 5 Mg and 5 Cr, and corners with 2 Mg and 3 Cr (Cr–O–Cr 125 to 180°).", "The crystal lies 97 meV per atom above another structure of this formula, a measured one (COD 1543900) in space group Fd-3m. That structure has a formation energy of −2.621 eV per atom and 10.4 Å³ per atom, and is listed with 14 atoms in its primitive cell. On its own mesh of k-points, that structure's gap is 3.3 eV in r²SCAN+U (a full calculation may find another magnetic order, and a gap that differs by about 1 eV).", "The relaxed crystal is itself among the listed phases, one from the Materials Project, and the Materials Project or the COD lists a sample in its space group.", "In rougher runs, whose k-points may differ, another magnetic order lies only 1.0 meV per Cr below the one that is given, and has a gap in r²SCAN+U that is about 0.4 eV narrower.", "Occupations of the d shells' natural orbitals, out of 1 for each spin, with U = 1 eV on Cr: Cr, majority 0.98 × 3, 0.32, 0.29 and minority 0.25, 0.23, 0.10 × 3."]}, "run_times": {"relaxation_and_ground_state": ["r²SCAN+U single point, 12 runs: from 7 s (14 atoms, 80 k-points, light settings) to 19 s (14 atoms, 80 k-points, spin-polarised, light settings) on 4 vCPUs (AMD EPYC), summing to 2.8 min.", "r²SCAN+U single point, 8 runs (spin-polarised): from 7 s (28 atoms, 48 k-points, light settings) to 19 s (28 atoms, 160 k-points) on 16 vCPUs (AMD EPYC), summing to 86 s.", "r²SCAN+U relaxation, 3 runs (spin-polarised, 6 steps): from 11 s to 14 s (both of those: 28 atoms, 40 k-points) on 16 vCPUs (AMD EPYC), summing to 37 s.", "r²SCAN+U single point with band energies, 3 runs (28 atoms, 160 k-points, spin-polarised): from 18 s (bands at 35 k-points) to 37 s (bands at 109 k-points) on 16 vCPUs (AMD EPYC), summing to 78 s.", "Together these used 65 vCPU-minutes."]}}